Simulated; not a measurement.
{"formula": "Ce2Ge3O9", "space_group": "P-1", "property": "orbital make-up of the electronic states", "method": {"name": "r²SCAN+U (U = 1 eV on Ce), with Löwdin's projections of the states", "program": "dft", "known_error": "We haven't tested it with a U on an f shell, and without a U another choice of orbitals often changes a share by 10 to 60% of itself, and typically moves a centre by 0.1 eV, or by 0.3 for an early metal's d and 0.7 for a metal's p."}, "notes": ["The DFT code projects the states on free atoms' orbitals, made orthogonal by Löwdin's method, and our own script averages over energy, so counts and shares are approximate.", "A shell's centre is the mean energy of the middle 80% of its filled states, over all its element's atoms, and its marks are the means around their 10% and 90% points. Its count includes its share of the bonds, so a formally empty shell has one too.", "What a shell has below the lowest energy that is counted, as in the 2s bands of N, O and F, is left out, so its count can be short.", "Energies are from the valence-band top, and states are counted down to −12 eV, or −17 for Ge 4s. A shell may have gaps between its marks, so its centre is a mean and needn't be a level. Weight in a distant band can pull a mark far out, and the centre too.", "The U lowers the filled states of the shell that it acts on and raises the empty ones, so these figures depend on its size.", "The shares of the highest filled and the lowest empty state are means over any states that are degenerate with them. Those within 0.3 eV can differ, since a flatter band nearby can outweigh that state.", "The rest of the states lies in shells that aren't named, such as most elements' outer s, or in no orbital, as between the atoms. At the lowest empty state it is so large that the named shells are a poor description. Most metals' empty p shells aren't projected on, so their neighbours' counts and shares take in part of that weight.", "The d shell of Ce is wide enough to take in part of the neighbours' states, so its weight in the filled states can be too high.", "These states are calculated without spin–orbit coupling, which would split Ce 4f.", "The remaining notes are on the crystal's structure and ground state.", "In our tests on UO₂, CeO₂ and CeF₃, the gap in r²SCAN+U was about 1 to 3 eV too narrow (against the measured gaps in Chen and Kaltsoyannis, J. Phys. Chem. C 126, 11426, 2022; Lukens et al., Chemical Science, 2023; and Itoh et al., Journal of Luminescence, 2009).", "r²SCAN+U can choose the wrong magnetic order, or give one to a crystal that really has none."], "caution": "The crystal's structure or ground state is in some doubt; see the notes after the results.", "values": {"filled_shells": {"Ce 5d": {"electrons_per_atom": 1.1, "centre_eV": -5.1, "lower_mark_eV": -7.5, "upper_mark_eV": -3.5}, "Ce 4f": {"electrons_per_atom": 1.2, "centre_eV": -0.46, "lower_mark_eV": -3.6, "upper_mark_eV": 0.0}, "Ge 4s": {"electrons_per_atom": 0.6, "centre_eV": -9.92, "lower_mark_eV": -11.3, "upper_mark_eV": -7.4}, "Ge 4p": {"electrons_per_atom": 0.9, "centre_eV": -6.91, "lower_mark_eV": -8.9, "upper_mark_eV": -5.0}, "O 2p": {"electrons_per_atom": 4.9, "centre_eV": -4.97, "lower_mark_eV": -8.3, "upper_mark_eV": -3.3}}, "shares_within_0.3_eV_of_the_valence_band_top_percent": {"Ce 4f": 98, "O 2p": 1}, "shares_within_0.3_eV_of_the_conduction_band_bottom_percent": {"Ce 4f": 30, "Ge 4s": 23, "O 2p": 11, "Ce 5d": 4, "Ge 4p": 3, "the rest": 28}, "shares_of_the_highest_filled_state_percent": {"Ce 4f": 98, "O 2p": 2}, "shares_of_the_lowest_empty_state_percent": {"Ge 4s": 28, "Ce 4f": 12, "O 2p": 12, "Ce 5d": 3, "Ge 4p": 3, "the rest": 42}, "other_spins_edge_below_the_valence_band_top_eV": 2.66, "other_spins_edge_above_the_conduction_band_bottom_eV": 0.06, "top_and_bottom_have_opposite_spins": false}, "structure": {"cell": {"a": 5.719, "b": 7.712, "c": 8.765, "alpha": 107.81, "beta": 108.37, "gamma": 91.3}, "sites": [["Ce", "2i", 0.1336, 0.1984, 0.2173], ["Ce", "2i", 0.1869, 0.8156, 0.4147], ["Ge", "2i", 0.2384, 0.5141, 0.0028], ["Ge", "2i", 0.3366, 0.4878, 0.66], ["Ge", "2i", 0.4284, 0.0746, 0.8539], ["O", "2i", 0.0092, 0.6752, 0.0458], ["O", "2i", 0.1232, 0.0127, 0.6966], ["O", "2i", 0.1325, 0.5197, 0.7795], ["O", "2i", 0.1722, 0.291, 0.4999], ["O", "2i", 0.2906, 0.9923, 0.9982], ["O", "2i", 0.3533, 0.5371, 0.2338], ["O", "2i", 0.4031, 0.683, 0.6183], ["O", "2i", 0.4179, 0.9688, 0.3035], ["O", "2i", 0.4672, 0.3273, 0.954]], "relaxed_in": "r²SCAN+U (U = 1 eV on Ce)", "starting_structure": "a calculated one from the Materials Project"}, "ground_state": {"method": "r²SCAN+U", "program": "dft", "energy_above_hull_meV_per_atom": 0, "magnetic_order": "ferromagnetic", "kind_of_order_is_decided_in_this_method": false}, "notes_on_the_results": {"notes": ["The remaining notes are on the crystal's structure and ground state.", "The magnetic order is undecided, since the lowest states are too close to rank with confidence.", "The electrons with a U may settle in several states, and this is the lowest that a search found in this cell."]}, "run_times": {"this_property": ["r²SCAN+U single point with density of states (28 atoms, 80 k-points, 616-point k-mesh for the density of states, spin-polarised): 5.4 min on 16 vCPUs (AMD EPYC)."]}}